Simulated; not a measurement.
{"property": "capture of carriers at a defect's level", "host": "monoclinic ZrO₂", "formula": "ZrO2", "space_group": "P2_1/c", "defect": "Hg on a site of Zr", "symbol": "Hg_Zr", "level": "(-3/-4)", "series": ["Capture at the levels of Hg_Zr in monoclinic ZrO₂", "Capture at the (-3/-4) level of Hg_Zr in monoclinic ZrO₂, alone and with a neighbouring defect", "Capture at the (-3/-4) level of defects on a site of Zr in monoclinic ZrO₂", "Capture at the (-3/-4) level of Hg on a cation's site, in several hosts"], "method": "Every value is calculated by DFT, and not measured, in our plane-wave PAW DFT code. Each is under its method's name: the screened hybrid HSE06; DD-r²SCAN, which is r²SCAN with a share of 1/ε∞ = 0.206 of unscreened exact exchange; the middle-range hybrid HISS; or plain r²SCAN, whose gap is too narrow. The cell has 144 sites, on r²SCAN's lattice, with one mean-value k-point and smooth cutoffs centred on 510 eV (HSE06 and HISS) and 540 eV (DD-r²SCAN and r²SCAN). Each charge's start came from a search of many sites, shapes and spins in r²SCAN and HSE06. HSE06 relaxed those starts. To find two states that a downhill path joins, one charge's structure is then given the other charge and relaxed. Each method relaxed both states at those spins, and followed each along the line through the minima, with closed shells kept unpolarised. Lower electronic states were searched for at both minima's structures, and not at the other points. The points take a looser SCF tolerance than the default, which moved a test's energy by under 0.2 meV. Where the carrier leaves its orbital on the defect, the difference of the two curves is extended as a straight line. Levels have Kumagai and Oba's correction (Phys. Rev. B 89, 195205), and count from that method's own band edges. The ions beyond the cell are added, as a second vibration that a point charge displaces, to the relaxation energies, Huang–Rhys factors, light, barriers and cross-sections. Cross-sections follow Alkauskas, Yan and Van de Walle (Phys. Rev. B 90, 075202), on each method's anharmonic curves. All take HSE06's electron–phonon coupling with the bands within 26 meV of the edge, uncorrected for the cell's charge, and a point charge's Sommerfeld factor at HSE06's harmonic mean mass. That analysis is by our own code. There is no spin–orbit coupling, dispersion term, vibrational entropy or narrowing of the gap by vibrations.", "lab_check": {"result": "This kind missed most of the marks that were set before it was compared with measurements. Only its levels passed. The figures are HSE06's, mostly for Si, Ge and GaN, and no gate oxide or silicon nitride was checked.", "levels": "Passed in HSE06 and DD-r²SCAN, and missed in the other two. 55 of 57 were found, and missed by 0.13 eV on average (10% of the gap), and by up to 0.67. DD-r²SCAN's missed by 0.13, HISS's by 0.18 and r²SCAN's by 0.28. Differences within a host missed by 0.14 eV, which is 90% of their mean size, though those over 0.2 eV had the right sign in 93% of pairs. The only three in oxides (Ga₂O₃ and ZnO) were all about 0.4 eV too shallow (34 to 71% of their depth). HSE06's gaps of GaN and AlN are 8% too narrow, and the other hybrids' 5 to 16% too wide. Oxides' gaps may be further off.", "relaxation_energies": "Missed. 20 were too large by 0.17 eV on average (53% of the measured mean), as an offset and not a factor, and the other hybrids' were larger still. In GaN about 0.07 eV of that comes from how the measured ones are defined. Changes within a host were good to 28%, and those over 0.1 eV had the right sign in 96% of pairs. Ten phonon energies were 37% too low, largely as they leave out the ions beyond the cell.", "light": "Missed. All 16 energies were too low, by 0.45 eV on average (17%; DD-r²SCAN's missed by 12% and HISS's by 11%) and by up to 1.3 in ZnO, though changes over 0.2 eV within a host all had the right sign. Ten widths in GaN were within 11% on average, but their order was unreliable.", "cross_sections": "Missed badly. 30 of 44 got a value. The 16 that release under three times their relaxation energy were off by a median factor of 10, and by up to 10⁵. The other 14 were off by a median factor of about 6,000, and by up to 10¹⁰ or more, nearly all too low, as were all 7 at attractive centres.", "barriers": "Missed. The cross-sections' own had a value for only 11, which missed by 0.02 eV on average, or as much as their size. Of the 16 classical barriers on the curves, 8 were under 0.1 eV, and the rest were 0.12 to 2.3 eV. So a high barrier or a small cross-section here doesn't show that the real capture is slow."}, "known_error": "A random sample, of 69 levels of 25 defects, was repeated in HSE06 in a cell about twice as large, at one k-point. In gaps over 2 eV the levels moved by 0.3% of the gap on average, the relaxation energies by 1.5% of their mean and the barriers by 5% of theirs. In narrower gaps those were 1.3%, 7% and 27%, the last mostly in a few cases. Cross-sections typically moved under twofold, but at worst by over 10⁵ (in Ge). By the later, fuller set of those repeats, about one in nine distances between the minima, and one in seven Huang–Rhys factors, moved by 10% or more. Searching 26 crossings in all coordinates changed their barriers by about 20% of their mean, and lowered 5 by over 0.1 eV. In a small cell, VASP's HSE06 repeated 172 sums of the two relaxation energies to 0.3% of their mean in the wider gaps, and to 0.5% in the narrower. In one more it ended in another electronic state, and was 55% higher. A barrier that rests on an extended curve is rough. Searching 47 defects again, with three times the random moves, found a state that was over 0.1 eV lower at 5 of their 154 stable charges (3%), all in oxides.", "definitions": "Q is the mass-weighted distance along the straight line from the higher charge's minimum (x = 0) to the lower's (x = 1). A charge's relaxation energy is its energy at the other's structure above its own minimum. Its phonon energy is from the cell's curvature along Q about that minimum, and its Huang–Rhys factor counts the phonons in its relaxation. A barrier on the curves is the least classical energy at which the two states meet, with the carrier at its band's edge. Tunnelling or a crossing off the line can make a real activation energy far lower, and a repulsive centre's field adds to it. Marcus's is (released − λ)²/4λ, for the mean relaxation energy λ, where the two are within twofold. A capture is inverted if it releases more than the final charge's relaxation energy. Light's energies are vertical ones, between the level and that band's edge. They're given where they lie in the gap and both charges keep the carrier on the defect, and don't show that it glows. A width is at half height, for a Gaussian. It takes one vibration along the line for all those in the cell, and so is narrower than they would give wherever soft and stiff ones both take part. A cross-section is for direct capture by many phonons alone, into one final structure, and is the coefficient over √(3kT/m), with the density-of-states mass. It leaves out capture through excited or hydrogen-like states, other vibrations, Auger capture and light, so a real one can be far larger. The carrier is taken to be in its band, though many oxides trap holes by themselves. A host's atom between the sites, with an empty site beside it, has sometimes just swung aside by about 1 Å, with its bonds whole. A small v is a vacancy.", "notes_with_values_in_HSE06_unless_they_name_another_method": ["In this host HSE06 traps a hole with no defect, about 0.18 eV from its band's edge. So a defect binds one only by as much as its level is deeper than that.", "Some of these results are doubtful; see the notes after them."], "band_gap_eV": {"HSE06": 5.29, "DD-r²SCAN": 6.01, "HISS": 6.14, "r²SCAN": 4.15}, "level_above_valence_band_eV": {"HSE06": 3.77, "DD-r²SCAN": 4.13, "HISS": 4.47, "r²SCAN": 2.91}, "distance_between_the_minima_u½Å": {"HSE06": 6.92, "DD-r²SCAN": 6.72, "HISS": 7.12, "r²SCAN": 6.33}, "longest_move_of_an_atom_Å": {"HSE06": 0.45, "DD-r²SCAN": 0.43, "HISS": 0.44, "r²SCAN": 0.41}, "part_of_each_relaxation_energy_from_ions_beyond_the_cell_eV": 0.27, "states": [{"charge": -3, "net_spin_μB": 1, "structure_in_HSE06": "One O lies between the sites, with 3 Zr at 2.02 to 2.53 Å, 3 O at 2.37 to 2.62 Å and 1 Hg at 2.41 Å. One Hg lies 0.94 Å from a 7-fold site of Zr, with 4 O at 2.21 to 2.58 Å. A 3-fold site of O is empty, 1.29 Å from the O and 1.38 Å from the Hg. Those two atoms are 2.41 Å apart.", "relaxation_energy_eV": {"HSE06": 1.34, "DD-r²SCAN": 1.36, "HISS": 1.46, "r²SCAN": 1.19}, "phonon_energy_meV": {"HSE06": 12, "DD-r²SCAN": 13, "HISS": 13, "r²SCAN": 13}, "Huang_Rhys_factor": {"HSE06": 89.0, "DD-r²SCAN": 86.0, "HISS": 97.0, "r²SCAN": 75.0}}, {"charge": -4, "net_spin_μB": 0, "structure_in_HSE06": "One Hg lies between the sites, with 5 O at 2.26 to 2.84 Å and 1 Zr at 2.84 Å. A 3-fold site of O is empty, 1.70 Å from the O and 1.18 Å from the Hg. A 7-fold site of Zr is empty, 3.21 Å from the O and 1.35 Å from the Hg. The two empty sites are 2.07 Å apart. Those two atoms are 2.79 Å apart.", "relaxation_energy_eV": {"HSE06": 1.55, "DD-r²SCAN": 1.56, "HISS": 1.66, "r²SCAN": 1.37}, "phonon_energy_meV": {"HSE06": 18, "DD-r²SCAN": 18, "HISS": 18, "r²SCAN": 17}, "Huang_Rhys_factor": {"HSE06": 75.0, "DD-r²SCAN": 75.0, "HISS": 82.0, "r²SCAN": 66.0}}], "electron_capture": {"reaction": "Hg_Zr(-3) + e⁻ → Hg_Zr(-4)", "centre": "repulsive", "energy_released_eV": {"HSE06": 1.52, "DD-r²SCAN": 1.88, "HISS": 1.67, "r²SCAN": 1.25}, "barrier_on_the_curves_eV": {"HSE06": 0.0, "DD-r²SCAN": 0.02, "HISS": 0.0, "r²SCAN": 0.0}, "Marcus's_barrier_eV": {"HSE06": 0.0, "DD-r²SCAN": 0.03, "HISS": 0.0, "r²SCAN": 0.0}, "emitted_light_eV": {"DD-r²SCAN": 0.31}, "absorbed_light_that_frees_the_carrier_eV": {"HSE06": 2.86, "DD-r²SCAN": 3.24, "HISS": 3.13, "r²SCAN": 2.44}, "doubts_on_the_cross_section": "The coupling along the line is very weak, as it is where symmetry forbids it, so other vibrations, or a band just past the edge, may carry the capture. A point charge overstates the repulsion of so heavy or weakly screened a carrier.", "direct_multiphonon_cross_section_at_300_K_cm²": {"HSE06": 5.8e-22, "DD-r²SCAN": 3.7e-22, "HISS": 6.1e-22, "r²SCAN": 4.2e-22}, "its_range_among_the_hybrids_in_decades": 0.2, "in_HSE06": {"coupling_eV_per_u½Å": 0.0006, "coupling_taken_at": "Hg_Zr(-4)", "Sommerfeld_factor_at_300_K": 9.5e-06, "coefficient_at_300_K_cm³_per_s": 3.9e-15, "cross_section_cm²": {"150 K": 2.2e-23, "450 K": 2.5e-21}, "its_activation_energy_near_300_K_eV": 0.1}}, "hole_capture": {"reaction": "Hg_Zr(-4) + h⁺ → Hg_Zr(-3)", "centre": "attractive", "energy_released_eV": {"HSE06": 3.77, "DD-r²SCAN": 4.13, "HISS": 4.47, "r²SCAN": 2.91}, "barrier_on_the_curves_eV": {"DD-r²SCAN": "over 2.5", "HISS": "over 2.5"}, "Marcus's_barrier_eV": {"HSE06": 0.93, "DD-r²SCAN": 1.22, "HISS": 1.35, "r²SCAN": 0.52}, "emitted_light_eV": {"HSE06": 2.43, "DD-r²SCAN": 2.77, "HISS": 3.0, "r²SCAN": 1.71}, "its_width_at_0_K_eV": {"HSE06": 0.45, "DD-r²SCAN": 0.46, "HISS": 0.46, "r²SCAN": 0.44}, "absorbed_light_that_frees_the_carrier_eV": {"DD-r²SCAN": 5.7, "HISS": 6.13}, "doubts_on_the_cross_section": "An attractive centre often captures much faster through its hydrogen-like states.", "direct_multiphonon_cross_section_at_300_K_cm²": {"HSE06": "under 1e-24", "DD-r²SCAN": "under 1e-24", "HISS": "under 1e-24", "r²SCAN": 2.1e-21}, "in_HSE06": {"coupling_eV_per_u½Å": 0.0063, "coupling_taken_at": "Hg_Zr(-3)", "Sommerfeld_factor_at_300_K": 52.0}}, "agreement_between_methods": {"the_level_lies": {"in the gap's upper half": "HSE06, DD-r²SCAN, HISS and r²SCAN"}, "the_lower_barrier_on_the_curves_is": {"the electron's": "HSE06, DD-r²SCAN, HISS and r²SCAN"}, "the_electron's_capture_is": {"not inverted": "HSE06 and r²SCAN", "inverted": "DD-r²SCAN and HISS"}, "the_hole's_capture_is": {"inverted": "HSE06, DD-r²SCAN, HISS and r²SCAN"}, "range_of_λ_among_the_hybrids_as_percent_of_its_mean": 8}, "atoms_in_HSE06": {"orbital_that_takes_the_carrier": "By Löwdin's projections at x = 0.5 and one k-point, which can make like atoms differ, it has 34% on Hg1 (mostly s), 13% on O1 (mostly p), 11% on Zr1 (mostly d), 8% on O2 (mostly p) and 6% on Zr2 (mostly d), and 2% on the half of the atoms that is furthest from the defect.", "bonds_and_near_distances_that_change_most_Å_from_-3_to_-4": ["Zr3–O1 2.535 → 2.140", "O1–Hg1 2.406 → 2.788", "Zr4–O4 3.223 → 2.907", "Zr1–Hg1 3.130 → 2.835", "Zr3–O10 2.251 → 2.485", "O3–Hg1 2.305 → 2.535"], "columns": "atom | place at x = 0, in Å from the defect's middle | move to x = 1, in Å | moments at x = 0 and 1, in μB | Bader charges likewise", "nearest_atoms": ["Hg1 | 0.57 -0.84 0.70 | -0.40 0.03 0.10 | 0.32 0.00 | 0.63 0.14", "O1 | -0.20 0.93 -0.73 | -0.07 0.24 -0.37 | 0.17 0.00 | -1.27 -1.33", "Zr1 | -1.50 1.50 0.71 | 0.05 0.01 -0.04 | 0.07 0.00 | 2.66 2.61", "Zr2 | -1.02 -0.66 -1.90 | 0.06 0.00 0.00 | 0.05 0.00 | 2.67 2.64", "O2 | 0.22 -3.00 1.03 | 0.06 -0.06 0.00 | 0.09 0.00 | -1.24 -1.26", "O3 | 2.11 0.43 1.84 | 0.00 -0.01 0.03 | 0.03 0.00 | -1.32 -1.34", "O4 | 0.25 0.49 -3.01 | 0.11 -0.24 -0.16 | 0.00 0.00 | -1.31 -1.32", "Zr3 | 1.64 1.79 -2.25 | -0.16 -0.09 0.04 | 0.01 0.00 | 2.73 2.71", "O5 | -2.71 0.34 -0.88 | 0.02 0.00 0.00 | 0.01 0.00 | -1.41 -1.41", "O6 | 0.52 -1.89 -1.67 | 0.01 -0.04 0.04 | 0.02 0.00 | -1.27 -1.27", "O7 | 0.14 2.70 1.17 | 0.07 -0.10 -0.07 | 0.00 0.00 | -1.34 -1.34", "O8 | 0.61 3.42 -1.58 | 0.09 0.10 -0.03 | 0.00 0.00 | -1.34 -1.34", "O9 | -0.78 0.81 2.64 | -0.07 0.14 0.14 | 0.04 0.00 | -1.36 -1.35", "O10 | 3.29 2.95 -3.24 | 0.04 0.02 -0.04 | 0.00 0.00 | -1.40 -1.40", "Zr4 | 2.21 -1.18 -4.96 | -0.02 0.03 0.01 | 0.00 0.00 | 2.72 2.72"]}, "curves_in_HSE06": {"columns": "x | Q in u½Å | the cell's energy in eV above its own minimum, of Hg_Zr(-3) | of Hg_Zr(-4). Brackets mark a point that the curve leaves out, as one charge's electrons are changing their state there or before it, and a dash one that wasn't obtained.", "points": ["-1.87 | -12.94 | 3.209 | –", "-1.31 | -9.04 | 1.281 | –", "-0.86 | -5.95 | 0.600 | (2.716)", "-0.38 | -2.66 | 0.122 | 1.999", "0.00 | 0.00 | 0.000 | 1.281", "0.25 | 1.73 | 0.058 | 0.808", "0.50 | 3.46 | 0.243 | 0.396", "0.75 | 5.19 | 0.574 | 0.108", "1.00 | 6.92 | 1.067 | 0.000", "1.29 | 8.94 | 1.873 | 0.169", "1.54 | 10.68 | 2.788 | 0.620", "1.80 | 12.45 | 3.962 | 1.416", "2.06 | 14.27 | 5.447 | 2.612"]}, "host_crystal": {"primitive_cell_Å": ["5.1534 0.0000 -0.0098", "0.0000 5.2249 0.0000", "-0.8617 0.0000 5.2606"], "supercell_matrix": [[-1, -2, -1], [1, -2, 1], [-2, 1, 1]], "nearest_image_Å": 12.5, "means_over_directions_in_r²SCAN": {"optical_permittivity": 4.86, "static_permittivity": 20.1, "mean_longitudinal_optical_phonon_meV": 87}, "masses_of_one_band_and_valley_in_HSE06": {"electron": {"density_of_states": 3.1, "harmonic_mean": 1.4}, "hole": {"density_of_states": 3.3, "harmonic_mean": 2.6}}}, "notes_on_the_results": {"notes_with_values_in_HSE06_unless_they_name_another_method": ["Hg_Zr(-3) is never the lowest charge (a negative U), by at least 0.99 eV: -2 and -4 are equal at 4.76 eV from the valence band's edge.", "In Hg_Zr(-4), Hg has left its site.", "In DD-r²SCAN the bound on the hole's barrier holds only on this straight line. Two parabolas with the mean relaxation energy would cross at under half that height, so a bent path may be far lower."]}, "run_times": ["HSE06 relaxation and search for lower electronic states in our DFT code, 3 runs (144 atoms): 22 to 36 s each on one H200.", "HSE06 in our DFT code: both charges' relaxations, the points of both curves, and the searches for lower electronic states (144 atoms): 181 s on one H200.", "HSE06 relaxation of the perfect supercell, and band edges in the primitive cell, in our DFT code (144 atoms): 16 s on one H200.", "HSE06 electron–phonon couplings with the band edges in our DFT code (144 atoms): 110 s on one H200.", "DD-r²SCAN in our DFT code: both charges' relaxations, the points of both curves, and the searches for lower electronic states (144 atoms): 201 s on one H200.", "DD-r²SCAN relaxation of the perfect supercell, and band edges in the primitive cell, in our DFT code (144 atoms): 24 s on one H200.", "HISS in our DFT code: both charges' relaxations, the points of both curves, and the searches for lower electronic states (144 atoms): 202 s on one H200.", "HISS relaxation of the perfect supercell, and band edges in the primitive cell, in our DFT code (144 atoms): 33 s on one H200.", "r²SCAN in our DFT code: both charges' relaxations, the points of both curves, and the searches for lower electronic states (144 atoms): 928 s on 32 vCPUs (Intel Xeon).", "r²SCAN relaxation of the perfect supercell, and band edges in the primitive cell, in our DFT code (144 atoms): 12 s on 32 vCPUs (AMD EPYC)."]}